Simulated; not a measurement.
{"formula": "K3Tb(PO4)2", "space_group": "P2_1/m", "property": "effective masses", "method": {"name": "r²SCAN without spin–orbit coupling or phonons, as the bare bands' conductivity masses, averaged over each edge's carriers at 300 K", "program": "Our DFT code and BoltzTraP2 26.3.1"}, "notes": ["A carrier's mass is the harmonic mean over directions.", "The distance to the next band is the least at one k-point, among the states within 0.1 eV of the edge.", "Real 4f levels, which are left out, can lie within the gap, and then take the place of a band edge.", "Coordinates of k are in the reciprocal axes of the conventional cell.", "The remaining notes are on the crystal's structure and ground state.", "Tb is calculated as trivalent, with its 4f electrons held in the core, so their moment and levels are left out. Its PAW file is pslibrary's, regenerated with an added f projector that was set by agreement with VASP.", "Tb's filled 4f level can really lie above the anions' bands, and narrow the gap greatly.", "The gap in r²SCAN is usually too narrow, unless a real 4f level lies inside it."], "caution": "Some of these results are doubtful; see the notes after them.", "structure": {"cell": {"a": 7.377, "b": 5.62, "c": 9.381, "beta": 90.78}, "sites": [["K", "2e", 0.0052, 0.25, 0.1906], ["K", "2e", 0.2983, 0.25, 0.9185], ["K", "2e", 0.8649, 0.25, 0.5898], ["Tb", "2e", 0.5064, 0.25, 0.2899], ["P", "2e", 0.3133, 0.25, 0.5732], ["P", "2e", 0.73, 0.25, 0.9108], ["O", "2e", 0.2177, 0.25, 0.4252], ["O", "2e", 0.5175, 0.25, 0.5431], ["O", "2e", 0.6723, 0.25, 0.0687], ["O", "2e", 0.9359, 0.25, 0.8978], ["O", "4f", 0.2602, 0.026, 0.6587], ["O", "4f", 0.3489, 0.5262, 0.1641]], "relaxed_in": "r²SCAN", "starting_structure": "a measured one from the Crystallography Open Database"}, "values": {"electron_mass_mₑ": 0.68, "electron_masses_by_direction_mₑ": {"along b": 0.56, "at 5° from [101]": 0.72, "at 9° from [10−1]": 0.78}, "electron_density_of_states_mass_mₑ": 0.65, "effective_density_of_conduction_states_at_300_K_per_cm3": 1.3e+19, "conduction_bottom_at": "Γ", "distance_to_the_next_conduction_band_eV": 0.43, "hole_mass_mₑ": 10, "hole_masses_by_direction_mₑ": {"at 4° from a": 7.4, "along b": 10, "at 4° from the normal to the ab plane": 17}, "hole_density_of_states_mass_mₑ": 17, "effective_density_of_valence_states_at_300_K_per_cm3": 1.7e+21, "valence_top_at": "near k = (0, 0.44, 0.5)", "distance_to_the_next_valence_band_eV": 0.0}, "ground_state": {"method": "r²SCAN", "program": "our DFT code", "energy_above_hull_meV_per_atom": 0, "magnetic_order_without_4f_moments": "none"}, "notes_on_the_results": {"on_the_method": {"known_error": "We have no test on bands as narrow as its holes', whose masses depend strongly on the functional, and whose real carriers often hop as small polarons."}}, "run_times": {"this_property": ["Our DFT code, r²SCAN single point with band energies, 5 runs (28 atoms, 24 k-points): from 13 s (bands at 46 k-points) to 45 s (bands at 320 k-points) on 16 vCPUs (AMD EPYC), summing to 2.2 min.", "Our DFT code, r²SCAN single point with band energies (28 atoms, 24 k-points, bands at 1 k-point): 15 s on 4 vCPUs (AMD EPYC).", "BoltzTraP2, band interpolation and Boltzmann transport (28 atoms, 8 bands, 471 irreducible k-points): 5 s on 4 vCPUs (AMD EPYC).", "Together these used 37 vCPU-minutes."]}}